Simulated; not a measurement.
{"formula": "SmIrSb", "space_group": "Pnma", "property": "orbital make-up of the electronic states", "method": {"name": "r²SCAN, with Löwdin's projections of the states", "program": "our DFT code", "known_error": "In our tests on 61 crystals, our DFT code and VASP agreed within 0.05 eV on a centre and 1 point on a share nine times in ten, but another choice of orbitals often changes a share by 10 to 60% of itself, and typically moves a centre by 0.1 eV, or by 0.3 for an early metal's d and 0.7 for a metal's p."}, "notes": ["Our DFT code projects the states on free atoms' orbitals, made orthogonal by Löwdin's method, and our own script averages over energy, so counts and shares are approximate.", "A shell's centre is the mean energy of the middle 80% of its filled states, over all its element's atoms, and its marks are the means around their 10% and 90% points. Its count includes its share of the bonds, so a formally empty shell has one too.", "Energies are from the Fermi level, and states are counted down to −12 eV, or −17 for Sm 5d, Sb 5s and Sb 5p. A shell may have gaps between its marks, so its centre is a mean and needn't be a level. Weight in a distant band can pull a mark far out, and the centre too.", "Densities of states are of both spins, and are converged to about 5%, except beside narrow peaks and in dips. Those at the Fermi level are averaged over about 0.1 eV, so beside a steep edge they take in its tail.", "The rest of the states lies in shells that aren't named, such as most elements' outer s, or in no orbital, as between the atoms. Most metals' empty p shells aren't projected on, so their neighbours' counts and shares take in part of that weight.", "The d shell of Sm is wide enough to take in part of the neighbours' states, so its weight in the filled states and at the Fermi level can be too high.", "These states are calculated without spin–orbit coupling, which would split Ir 5d and Sb 5p.", "The remaining notes are on the crystal's structure and ground state.", "Sm is calculated as trivalent, with its 4f electrons held in the core, so their moment and levels are left out. Its PAW file is pslibrary's, regenerated with an added f projector that was set by agreement with VASP.", "The ground state's values with spin–orbit coupling are our DFT code's without it, plus the changes that VASP finds in r²SCAN, since our DFT code can't add it with our PAW files that hold 4f electrons in the core."], "structure": {"cell": {"a": 7.311, "b": 4.547, "c": 7.912}, "sites": [["Sm", "4c", 0.0139, 0.25, 0.193], ["Ir", "4c", 0.2958, 0.25, 0.9112], ["Sb", "4c", 0.1773, 0.25, 0.588]], "relaxed_in": "r²SCAN", "starting_structure": "a calculated one from the Materials Project"}, "values": {"filled_shells": {"Sm 5d": {"electrons_per_atom": 2.2, "centre_eV": -2.63, "lower_mark_eV": null, "upper_mark_eV": -0.4}, "Ir 5d": {"electrons_per_atom": 8.2, "centre_eV": -2.57, "lower_mark_eV": -4.5, "upper_mark_eV": -1.0}, "Sb 5s": {"electrons_per_atom": 1.5, "centre_eV": -10.36, "lower_mark_eV": -11.2, "upper_mark_eV": -6.5}, "Sb 5p": {"electrons_per_atom": 3.4, "centre_eV": -3.89, "lower_mark_eV": -5.8, "upper_mark_eV": -0.8}}, "states_at_the_fermi_level_per_eV_per_atom": 0.46, "mean_states_per_eV_per_atom_in_ranges_from_the_fermi_level": {"−1.5 to 0 eV": 0.68, "−0.3 to 0 eV": 0.52, "0 to 0.3 eV": 0.42, "0 to 1.5 eV": 0.43}, "shares_at_the_fermi_level_percent": {"Ir 5d": 35, "Sm 5d": 32, "Sb 5p": 21, "Sb 5s": 2, "the rest": 10}, "states_at_the_fermi_level_per_eV_per_atom_of_its_element": {"Sm 5d": 0.44, "Ir 5d": 0.48, "Sb 5s": 0.033, "Sb 5p": 0.29}}, "ground_state": {"method": "r²SCAN", "program": "our DFT code", "energy_above_hull_meV_per_atom": 0, "magnetic_order_without_4f_moments": "none"}, "notes_on_the_results": {"notes": ["Part of Sm 5d lies far down, among the s bands, which pull its lower mark down to −7.3 eV, so that isn't given as a value.", "Within 1.5 eV of the Fermi level the density of states, per eV and atom and averaged over about 0.1 eV, is highest (0.85) at +1.40 eV. Within 1.5 eV of the Fermi level it is lowest (0.23) at +0.70 eV."]}, "run_times": {"this_property": ["Our DFT code, r²SCAN single point with density of states (12 atoms, 200 k-points, 1,215-point k-mesh for the density of states): 35 s on 16 vCPUs (AMD EPYC)."]}}